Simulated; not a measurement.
{"material": "Pm-3m BaZrO₃(100) on I4₁/amd Mo₂N(001)", "what": "A dielectric film's permittivity, and the inverse capacitance of its ideal interface, calculated in r²SCAN+rVV10", "check_against_measurements": "The interface capacitance from this method failed its check against measurements, so it is only an ideal, abrupt interface's and shouldn't be taken for a real device's. On six measured capacitors it did worse than guessing, being about 60 m²/F too low for two of amorphous Al₂O₃, for which sapphire stood in, and from 7 too low to 9 too high for the others. The permittivities were far better than guessing, but also missed the bars that were set beforehand: the static one through a few crystals with soft modes, and the electronic one narrowly.", "cell": {"method": "Both lattices are from r²SCAN+rVV10 in VASP, and the electrode is strained to fit the film. This is the pair's smallest fit, whose faces needn't be those that would grow. The learned potential PET-MAD, with D3's dispersion, relaxed 32 placings and chose the endings and how the two lie. r²SCAN+rVV10 in our DFT code then relaxed the stack to 0.01 eV/Å, within any symmetry that it nearly had, and with the electrode's last 3 Å held where that potential left it. The DFT runs have no spin. It wasn't searched for unstable modes, and nothing tests whether the two would react.", "film": {"bulk_lattice_lengths_A": [4.195, 4.195, 4.195], "atoms": 30, "thickness_between_outer_atoms_A": 23.0, "plane_at_the_interface_before_relaxing": "1 Zr and 2 O"}, "electrode": {"bulk_lattice_lengths_A": [4.255, 4.255, 7.913], "atoms": 18, "thickness_between_outer_atoms_A": 10.5, "plane_at_the_interface_before_relaxing": "2 Mo and 1 N", "strain_in_the_plane": "−1.4% and −1.4%"}, "shortest_distance_across": "2.15 Å, from the electrode's Mo to the film's O"}, "definitions": "The permittivity is along the film's normal. For a film of thickness t, 1/C per area is t/(ε ε₀) plus this one interface's inverse capacitance, and a capacitor's other interface adds its own. t counts from where the film would begin if all its atoms had the density of its middle, and each Å by which that plane is moved into the film adds 11.29/ε m²/F. A negative value only means that the film acts thinner than t. The added oxide thickness is the same quantity in Å of SiO₂. The electrode's imperfect screening is included. A small part of that, the Fermi level's rise within its bands, was worked out from its levels outside the program. Here t counts from 0.72 Å above the electrode's highest atom. Our DFT code's own output counts t from the input's dielectric_boundary, midway between the two sides, and lacks that small part, so it prints another value.", "with_relaxed_ions": {"method": "r²SCAN+rVV10, on 6×6 k-points with 0.15 eV of Gaussian smearing. A charged sheet over the film draws in 3×10¹² holes per cm², and the values come from a straight line through the potential's change in the film. The ions relax in its field, at 0 K, with the film free along its normal and in shear but clamped in its plane. Constant forces cancel those that the first relaxation left. Electrons were tried first, with frozen ions, and gave no value.", "program": "Our DFT code (PAW, 500 eV)", "known_error": "The permittivity was a median of 4% from measurements at room temperature, on 39 crystals, but four of the five measured above 30 came out 18 to 110% too high. The inverse capacitance failed its check, and in trials on about 40 stacks a thicker film, a tighter relaxation or an electrode's finer k-mesh moved it by up to 0.8 m²/F, but for one that then fell into another structure. Along one direction, this crystal's permittivity was 37% too high in a stack and 42% in the bulk.", "warnings": ["Some of these results are doubtful; see the notes after them."], "errors_from_the_lines_bend_and_any_leak_alone": {"permittivity": 0.9, "inverse_capacitance_m2_per_F": 0.05}, "static_permittivity": 49.1, "inverse_interface_capacitance_m2_per_F": 0.6, "added_oxide_thickness_A": 0.2, "notes_on_the_results": {"warnings": ["The gate stack's results may be far off because 0.3% of the carriers leaked into the film. Try fewer carriers or a smaller smearing width. If the film atoms closest to the channel are conducting, move dielectric_boundary past them.", "The gate stack's results may be inaccurate because the permittivity varies by 1.8% near the middle of the film. Use a thicker film of one material.", "So high a permittivity rests on a soft mode, and is very sensitive to the lattice and the temperature."]}}, "with_frozen_ions": {"method": "r²SCAN+rVV10, on 6×6 k-points with 0.15 eV of Gaussian smearing. A charged sheet over the film draws in 3×10¹² holes per cm², and the values come from a straight line through the potential's change in the film. The ions are frozen. Electrons were tried first, with frozen ions, and gave no value.", "program": "Our DFT code (PAW, 500 eV)", "known_error": "The permittivity was 5% too high on average, against 36 measured crystals. This inverse capacitance wasn't compared with measurements. A k-mesh twice as fine moved it by up to 0.3 m²/F on ten electrodes. VASP repeated it within 0.5 on five of the six stacks that had a value in both codes.", "warnings": ["Some of these results are doubtful; see the notes after them."], "errors_from_the_lines_bend_and_any_leak_alone": {"permittivity": 0.01, "inverse_capacitance_m2_per_F": 0.1}, "electronic_permittivity": 4.51, "inverse_interface_capacitance_m2_per_F": -2.2, "added_oxide_thickness_A": -0.7, "notes_on_the_results": {"warnings": ["The gate stack's results may be far off because 0.5% of the carriers leaked into the film. Try fewer carriers or a smaller smearing width. If the film atoms closest to the channel are conducting, move dielectric_boundary past them."]}}, "bulk_crystal": {"method": "The dielectric response of the film's bulk crystal in r²SCAN+rVV10, along the film's normal, at 0 K and in a fixed cell", "program": "our DFT code", "known_error": "Against measurements, the electronic value was 5% too high on average (41 crystals). The static one was a median of 5% off (43), but up to 60% too high where a mode is soft, and over three times too high in rutile.", "pressure_at_this_lattice_GPa": -0.2, "static_permittivity": 50.1, "electronic_permittivity": 4.51}, "structure": {"about": "As relaxed above. The first 30 atoms are the film's.", "cell_in_the_plane_A": [[4.195, 0.0], [0.0, 4.195]], "symbols": "Ba O Zr O O Ba O Zr O O Ba O Zr O O Ba O Zr O O Ba O Zr O O Ba O Zr O O Mo N Mo Mo N Mo Mo N Mo Mo N Mo Mo N Mo Mo N Mo", "positions_A": "0.00 0.00 41.35; 2.10 2.10 41.50; 2.10 2.10 39.46; 4.20 2.10 39.43; 2.10 4.20 39.43; 0.00 4.20 37.28; 2.10 2.10 37.31; 2.10 2.10 35.22; 0.00 2.10 35.22; 2.10 0.00 35.22; 0.00 0.00 33.12; 2.10 2.10 33.12; 2.10 2.10 31.03; 0.00 2.10 31.03; 2.10 0.00 31.03; 0.00 0.00 28.93; 2.10 2.10 28.93; 2.10 2.10 26.83; 0.00 2.10 26.83; 2.10 0.00 26.83; 0.00 0.00 24.73; 2.10 2.10 24.74; 2.10 2.10 22.64; 0.00 2.10 22.64; 2.10 0.00 22.64; 0.00 0.00 20.52; 2.10 2.10 20.55; 2.10 2.10 18.47; 0.00 2.10 18.51; 2.10 0.00 18.48; 4.20 0.00 6.32; 0.00 2.10 6.00; 2.10 2.10 6.34; 2.10 0.00 8.06; 0.00 0.00 8.33; 0.00 2.10 8.20; 2.10 2.10 10.33; 2.10 0.00 10.20; 0.00 0.00 10.48; 0.00 2.10 12.15; 2.10 2.10 12.46; 2.10 0.00 12.32; 0.00 0.00 14.39; 4.20 2.10 14.23; 2.10 2.10 14.59; 2.10 0.00 16.30; 4.20 0.00 16.47; 0.00 2.10 16.36"}, "run_times": ["structure search with the learned potential PET-MAD and D3 (48 atoms): 144 s on 16 vCPUs (AMD EPYC).", "r²SCAN+rVV10 relaxation of the stack in our DFT code (48 atoms): 138 s on 16 vCPUs (AMD EPYC).", "r²SCAN+rVV10 gating of the stack with frozen ions in our DFT code, 2 runs (48 atoms): 132 to 162 s each on 16 vCPUs (AMD EPYC).", "r²SCAN+rVV10 gating of the stack with relaxed ions in our DFT code (48 atoms): 420 s on 16 vCPUs (AMD EPYC).", "r²SCAN+rVV10 dielectric response of the bulk crystal in our DFT code (5 atoms): 16 s on 16 vCPUs (AMD EPYC)."]}